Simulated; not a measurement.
{"formula": "MgZr4Pd5", "space_group": "P4/mmm", "property": "relaxed structure and formation energy", "method": {"name": "r²SCAN", "program": "dft", "known_error": "On alloys and other crystals with few anions or none in our tests, it missed measured formation enthalpies by 0.05 eV per atom and volumes by 1.5% on average. Its competing phases and elements may have used any of our builds. Put on one zero, their energies agreed within 0.13 meV per atom in nine of ten, but about one magnetic run in fifty ended in another state."}, "notes": ["A learned potential took the relaxation's first steps, and DFT finished it. No distortion of lower symmetry was looked for, except any that an order of spins or orbitals brings, so the crystal may be unstable against one.", "The hull is built from a list of measured and predicted phases of these elements, in the same method. Most of those were relaxed by a learned potential and then loosely by DFT, which in a few left the potential's cell as it was.", "In our tests the cohesive energies of 22 transition metals missed by 0.4 eV per atom on average, and a compound carries its elements' errors in proportion.", "The states at the Fermi level are averaged over about 0.1 eV.", "A label such as Zr1 counts that element's sites, in the structure's order.", "The formation energy is relative to hcp Mg, ω-Zr (lower in r²SCAN than its usual form) and fcc Pd (ferromagnetic in r²SCAN, unlike the real metal; the moments lower that metal by about 10 meV per Pd atom).", "Our list of phases has no other structure of this formula, so none was compared."], "structure": {"cell": {"a": 3.251, "c": 17.119}, "sites": [["Mg", "1a", 0, 0, 0], ["Zr", "2g", 0, 0, 0.1918], ["Zr", "2g", 0, 0, 0.3975], ["Pd", "1d", 0.5, 0.5, 0.5], ["Pd", "2h", 0.5, 0.5, 0.0944], ["Pd", "2h", 0.5, 0.5, 0.2953]], "relaxed_in": "r²SCAN", "before_relaxation": {"source": "a calculated one from the Alexandria database", "space_group": "P4/mmm", "cell": {"a": 3.308, "c": 16.849}, "sites": [["Mg", "1a", 0, 0, 0], ["Zr", "2g", 0, 0, 0.1933], ["Zr", "2g", 0, 0, 0.3981], ["Pd", "1d", 0.5, 0.5, 0.5], ["Pd", "2h", 0.5, 0.5, 0.0946], ["Pd", "2h", 0.5, 0.5, 0.2957]]}}, "values": {"formation_energy_eV_per_atom": -0.614, "energy_above_hull_meV_per_atom": 74, "cohesive_energy_eV_per_atom": 5.11, "band_gap_eV": 0.0, "states_at_fermi_level_per_eV_per_atom": 0.89, "unenhanced_sommerfeld_coefficient_mJ_per_K2_per_mol_of_atoms": 2.09, "density_g_per_cm3": 8.45, "volume_Å3_per_atom": 18.1, "magnetic_order": "none", "dimensions_of_bonding": 3, "is_polar": false, "nearest_neighbours_Å": {"Mg–Pd": 2.81, "Zr–Pd": 2.84}, "neighbours": {"Mg": "8 Pd at 2.81 Å, 4 Mg at 3.25 Å and 2 Zr at 3.28 Å", "Zr1": "8 Pd (4 at 2.84 and 4 at 2.90 Å), 5 Zr (4 at 3.25 and 1 at 3.52 Å) and 1 Mg at 3.28 Å", "Zr2": "8 Pd at 2.89 Å and 6 Zr (4 at 3.25, 1 at 3.51 and 1 at 3.52 Å)", "Pd1": "8 Zr at 2.89 Å and 4 Pd at 3.25 Å", "Pd2": "4 Mg at 2.81 Å, 4 Zr at 2.84 Å and 5 Pd (1 at 3.23 and 4 at 3.25 Å)", "Pd3": "8 Zr (4 at 2.89 and 4 at 2.90 Å) and 4 Pd at 3.25 Å"}, "lowest_mixture_of_other_formulas": [{"formula": "ZrPd", "space_group": "Cmcm", "share_of_atoms": 0.6, "formation_energy_eV_per_atom": -0.68, "structure_is_from": "the Materials Project"}, {"formula": "MgZrPd2", "space_group": "Fm-3m", "share_of_atoms": 0.4, "formation_energy_eV_per_atom": -0.7, "structure_is_from": "the Materials Project"}], "energy_above_that_mixture_meV_per_atom": 74}, "notes_on_the_results": {"notes": ["No lower state came from starting with parallel or opposed spins. The first, coarse run had moments, which died in the relaxation."]}, "run_times": {"relaxation_and_ground_state": ["The learned potential PET-MAD, first guess at the structure, which DFT may not use (10 atoms): 11 s on 4 vCPUs (AMD EPYC).", "r²SCAN single point, 16 runs (10 atoms): from 12 s (256 k-points, light settings) to 35 s (256 k-points, spin-polarised, light settings) on 4 vCPUs (AMD EPYC), summing to 5.7 min.", "r²SCAN single point, 4 runs (20 atoms, 128 k-points, spin-polarised, light settings): 13 to 27 s each on 16 vCPUs (AMD EPYC), summing to 85 s.", "r²SCAN relaxation, 3 runs (10 atoms): from 19 s to 27 s (both of those: 256 k-points, spin-polarised, 8 steps) on 16 vCPUs (AMD EPYC), summing to 69 s.", "r²SCAN single point with band energies (10 atoms, 288 k-points, bands at 141 k-points): 14 s on 16 vCPUs (AMD EPYC).", "Together these used 68 vCPU-minutes."]}}